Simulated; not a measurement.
{"title": "On bare wurtzite ZnO(10-10), one Zn atom takes 2 Cl and then 1 DME", "sort": "ligand addition", "process": "A model of a step in thermal atomic layer etching. Materials and reagents are varied systematically, so this pair needn't be a known or workable etch.", "surface": "bare wurtzite ZnO(10-10). The reacting atom is one of the top Zn atoms, chosen for its low coordination. It starts with 3 O as neighbours.", "notation": "Each energy is that of its equation's right side less the left, so it's negative where energy is released. What isn't in square brackets is a gas. DME is 1,2-dimethoxyethane.", "series": [{"series": "On oxides, a metal atom takes 2 Cl and then 1 DME", "what_changes": "the surface", "here": "bare wurtzite ZnO(10-10)"}, {"series": "On bare wurtzite ZnO(10-10), one Zn atom takes 2 Cl and then 1 of a neutral base", "what_changes": "the ligand", "here": "DME"}], "method": {"slab": "The slab was cut from the bulk crystal, with 4 bilayers, of which the lowest 2 are held. Its back is bare and relaxed. For this record DFT relaxed all but the 64 held atoms of the slab's 128 (Zn₆₄O₆₄), in a periodic cell of 12.23 by 12.23 Å at 116° (1.34 nm²) that is 30 Å high.", "dft": "Plane-wave PAW DFT in our DFT code, with a cutoff of 570 eV (around which the plane waves fade out), the Γ point alone, Gaussian smearing of 0.02 eV and a dipole correction. Each gas is one molecule in a box, at the same cutoff. Structures were converged on r²SCAN+rVV10's own forces, to 0.03 eV/Å unless a doubt says otherwise, by our optimiser, in which a learned potential only chooses the next point. Each energy is then a single point with a search for lower electronic states, magnetic ones included. The values in HSE06-D3(BJ), rev-vdW-DF2, RPBE and ωB97M-V are such single points on r²SCAN+rVV10's structures, and not those methods' own minima or saddles. RPBE has no dispersion term, so can put a state that dispersion binds, as it does a large adsorbed molecule, far too high.", "search": "Each changed surface was searched with the potential PET-MAD-S 1.6, learned from r²SCAN without spin, with D3(BJ) added, in 480 to 864 relaxations from random starts, short hot dynamics, ligands placed anew, hops of anions and hops of protons. Only forms in which every ligand is whole and bonded to the reacting atom, and no other metal atom has moved by over 1.6 Å, were counted. Those counts include a deeper search, from new starts and with more moves of anions, for the surface with 2 Cl on its Zn atom and 2 H on its O atoms, the surface with 2 Cl and 1 DME on its Zn atom and 2 H on its O atoms and the surface without its Zn atom and with 2 H in its place. Some of its starts had the Cl and OH where other ligands' searches had put them. The vacancy was also searched without the limit on moves, which gained 0.1 eV at most. More starts were then made from these states' forms and their relatives' (with other ligands, or more or fewer, on this slab or a like one), and most were first relaxed and ranked with a second learned potential. Such a start led DFT to the given form of [the surface with 2 Cl and 1 DME on its Zn atom and 2 H on its O atoms]. This record's counts and times leave out that ranking, and the starts that weren't kept. Molecules' shapes and spins were searched with the learned potential OrbMol-v2. DFT relaxed the lowest one or few of each, and its own lowest is given. A lower form may exist.", "crystal": "The bulk crystal is ZnO in the space group P6_3mc, relaxed in r²SCAN+rVV10, with a 7×7×4 mesh of k-points."}, "known_errors": ["This sort of step hasn't been checked against measurements on surfaces.", "A search with twice the effort and another seed led DFT to a form of one of the changed surfaces over 0.1 eV lower in 11 of 46 repeated cases (by up to 1.33 eV). Those repeats were made without any deeper search. On halides, slabs with 1.5 to 2.1 times the atoms changed 12 cases' energies by 0.076 eV on average (2.1% of their mean size), and by at most 0.22. VASP, on the same structures and where it found the same total moments, changed 26 cases' energies by 0.035 eV on average (1.3% of their mean size), and by at most 0.18. A finer k-mesh changed 24 cases' energies by 0.007 eV on average (0.2% of their mean size), and by at most 0.08.", "With two or more ligands on the atom, one search alone can miss a far lower form. ", "Molecules and crystals passed our check of the changes between like cases, against measured or tabulated enthalpies, which include the vibrations that these energies lack. r²SCAN+rVV10's mean errors, with their shares of the enthalpies' mean size, were 0.17 eV (5%) for 19 sublimations of halides, 0.10 eV (9%) for 13 gaseous dimers and adducts, 0.31 eV (33%) for 9 gas reactions that each exchange two to four F for Cl (half of it from InF₃ alone) and 0.33 eV (35%) for 4 reactions that form gaseous acetylacetonates. In the first two groups its values mostly lie above the enthalpies. On r²SCAN+rVV10's structures the four shares were 4, 8, 50 and 52% in HSE06-D3(BJ); 11, 10, 39 and 46% in rev-vdW-DF2; 43, 42, 41 and 53% in RPBE; 4, 5, 35 and 24% in ωB97M-V.", "Energies are electronic ones, extrapolated to no smearing, with no zero-point, thermal or entropy terms and no spin–orbit coupling. They hold for this slab and coverage, and the slab's size wasn't varied for this case.", "These are differences between minima. No barrier was calculated, nor any decomposition of the ligands, and each gas is the one written molecule, though some would condense or form larger ones."], "values": [{"quantity": "energy to take up the last ligand", "definition": "[the surface with 2 Cl on its Zn atom and 2 H on its O atoms] + DME → [the surface with 2 Cl and 1 DME on its Zn atom and 2 H on its O atoms]", "eV": {"r²SCAN+rVV10": -1.42, "HSE06-D3(BJ)": -1.32, "rev-vdW-DF2": -1.21, "RPBE": -0.19, "ωB97M-V": -1.49}, "agreement": "The 4 methods with dispersion agree on the sign, and span 0.28 eV, or 20% of r²SCAN+rVV10's value. RPBE, without dispersion, has the same sign as r²SCAN+rVV10."}, {"quantity": "energy for the atom to leave with its ligands", "definition": "[the surface with 2 Cl and 1 DME on its Zn atom and 2 H on its O atoms] → [the surface without its Zn atom and with 2 H in its place] + ZnCl₂(DME)", "eV": {"r²SCAN+rVV10": 3.33, "HSE06-D3(BJ)": 3.37, "rev-vdW-DF2": 2.81, "RPBE": 1.24, "ωB97M-V": 3.41}, "agreement": "The 4 methods with dispersion agree on the sign, and span 0.60 eV, or 18% of r²SCAN+rVV10's value. RPBE, without dispersion, has the same sign as r²SCAN+rVV10."}, {"quantity": "energy of the whole removal from this site", "definition": "[the starting surface] + 2 HCl + DME → [the surface without its Zn atom and with 2 H in its place] + ZnCl₂(DME)", "eV": {"r²SCAN+rVV10": -2.33, "HSE06-D3(BJ)": -2.21, "rev-vdW-DF2": -2.17, "RPBE": -2.01, "ωB97M-V": -2.39}, "agreement": "The 4 methods with dispersion agree on the sign, and span 0.22 eV, or 9% of r²SCAN+rVV10's value. RPBE, without dispersion, has the same sign as r²SCAN+rVV10."}, {"quantity": "energy of the whole removal from the bulk crystal", "definition": "[one Zn atom's share of the bulk crystal] + 2 HCl + DME → ZnCl₂(DME) + H₂O", "eV": {"r²SCAN+rVV10": -1.08, "HSE06-D3(BJ)": -1.06, "rev-vdW-DF2": -1.07, "RPBE": -1.25, "ωB97M-V": -1.13}, "agreement": "The 4 methods with dispersion agree on the sign, and span 0.07 eV, or 6% of r²SCAN+rVV10's value. RPBE, without dispersion, has the same sign as r²SCAN+rVV10."}], "notes": ["With 2 Cl, a ligand is mainly bonded to a neighbouring Zn atom.", "In the search for the surface with 2 Cl and 1 DME on its Zn atom and 2 H on its O atoms, the learned potential met a form 0.52 eV below the given one, in which a ligand was no longer bonded to the reacting atom, and which DFT didn't calculate. That form was passed over, so the state may be metastable.", "With 2 Cl and 1 DME, the Zn atom has moved 4.1 Å from its site, and is already partly removed."], "states": {"about": "All of these are r²SCAN+rVV10's, unless a key names another method. An atom's number is its place in the cell, and a bonded neighbour is any atom within about 1.3 times the sum of the covalent radii. A slab's gap and edges are those of the whole thin slab at its k-points, surface states and underside included, so they aren't the material's own. Where a molecule has no bound empty level, its LUMO is a state of its box. The dipole is the whole cell's, and is positive where its positive end is on top. Numbers differ from state to state. Positions are those of the reacting atom, its ligands and their bonded neighbours, or of the atoms around a vacancy, with the vacuum along +z.", "each": [{"state": "the starting surface", "formula": "Zn₆₄O₆₄", "bonded_neighbours_Å": {"Zn115": "O123 1.84, O107 1.91, O110 1.91"}, "bonds_that_tie_it_to_the_surface_Å": {"Zn115": [1.84, 1.91, 1.91]}, "bader_charges_e": {"Zn115": 1.25}, "gap_eV": {"r²SCAN+rVV10": 1.26, "HSE06-D3(BJ)": 2.55}, "band_edges_from_the_vacuum_eV": {"r²SCAN+rVV10": {"highest_filled": -5.91, "lowest_empty": -4.65}, "HSE06-D3(BJ)": {"highest_filled": -6.72, "lowest_empty": -4.17}}, "dipole_e_Å": -0.02, "positions_Å": "O107 -3.77 9.94 14.35; O110 -5.47 7.20 14.35; Zn115 -3.92 8.13 14.97; O123 -2.39 7.18 15.32"}, {"state": "the surface with 2 Cl on its Zn atom and 2 H on its O atoms", "formula": "Zn₆₄H₂O₆₄Cl₂", "other_starts_relaxed_by_dft_lie_higher_by_eV": [0.0, 0.19, 0.19], "bonded_neighbours_Å": {"Zn115": "O110 1.98, O107 2.01, O123 2.13, Cl131 2.35, Cl129 2.73", "H130": "O123 0.97", "H132": "O126 0.97"}, "bonds_that_tie_it_to_the_surface_Å": {"Zn115": [1.98, 2.01, 2.13]}, "ligands'_bonds_to_metal_atoms_Å": ["Cl: Cl129–Zn115 2.73, Cl129–Zn118 2.23", "Cl: Cl131–Zn115 2.35, Cl131–Zn116 2.36"], "rise_from_its_starting_place_Å": 0.56, "bader_charges_e": {"Zn115": 1.3, "Cl129": -0.65, "Cl131": -0.62, "sum over the ligands": -1.27}, "gap_eV": {"r²SCAN+rVV10": 1.3, "HSE06-D3(BJ)": 2.59}, "dipole_e_Å": -0.31}, {"state": "the surface with 2 Cl and 1 DME on its Zn atom and 2 H on its O atoms", "formula": "Zn₆₄C₄H₁₂O₆₆Cl₂", "other_starts_relaxed_by_dft_lie_higher_by_eV": [0.08, 0.08, 0.09, 0.56, 0.68, 0.77], "bonded_neighbours_Å": {"Zn115": "O127 2.06, O128 2.07, O137 2.15, Cl132 2.34, Cl131 2.38", "H129": "O123 0.96", "H130": "O110 0.98"}, "bonds_that_tie_it_to_the_surface_Å": {"Zn115": [2.06, 2.07]}, "ligands'_bonds_to_metal_atoms_Å": ["Cl: Cl131–Zn115 2.38, Cl131–Zn119 2.34", "Cl: Cl132–Zn115 2.34, Cl132–Zn118 2.31", "DME: O133–Zn120 2.18, O137–Zn115 2.15"], "rise_from_its_starting_place_Å": 1.79, "bader_charges_e": {"Zn115": 1.29, "Cl131": -0.65, "Cl132": -0.64, "O133": -1.14, "O137": -1.14, "sum over the ligands": -1.22}, "gap_eV": {"r²SCAN+rVV10": 1.31, "HSE06-D3(BJ)": 2.61}, "band_edges_from_the_vacuum_eV": {"r²SCAN+rVV10": {"highest_filled": -4.88, "lowest_empty": -3.57}, "HSE06-D3(BJ)": {"highest_filled": -5.74, "lowest_empty": -3.13}}, "dipole_e_Å": 0.75, "positions_Å": "O110 -5.39 7.26 14.28; Zn115 -7.56 8.34 16.76; Zn118 -5.72 5.53 15.39; Zn119 -10.13 8.26 15.26; Zn120 -8.42 10.97 15.27; O123 -2.03 6.95 15.40; O127 -8.42 7.30 15.20; O128 -6.92 9.75 15.40; H129 -2.56 7.30 16.12; H130 -4.75 7.93 14.60; Cl131 -9.78 8.76 17.52; Cl132 -6.23 6.53 17.41; O133 -8.32 11.75 17.30; C134 -9.47 12.52 17.72; C135 -7.23 11.94 18.19; C136 -6.19 10.85 18.08; O137 -6.70 9.54 18.32; C138 -7.13 9.30 19.66; H139 -9.21 13.58 17.75; H140 -9.78 12.18 18.71; H141 -10.26 12.36 17.00; H142 -6.73 12.90 17.99; H143 -7.63 11.99 19.21; H144 -5.77 10.83 17.08; H145 -5.39 11.06 18.80; H146 -7.28 8.22 19.75; H147 -6.35 9.62 20.36; H148 -8.07 9.81 19.87"}, {"state": "DME", "formula": "C₄H₁₀O₂", "bader_charges_e": {"O5": -1.12}}, {"state": "the surface without its Zn atom and with 2 H in its place", "formula": "Zn₆₃H₂O₆₄", "other_starts_relaxed_by_dft_lie_higher_by_eV": [0.09, 0.2], "bonded_neighbours_Å": {"H128": "O122 0.96", "H129": "O110 0.98", "O107": "Zn115 1.88, Zn104 1.93, Zn83 1.93", "O110": "H129 0.98, Zn117 1.96, Zn103 2.04, Zn86 2.06", "O122": "H128 0.96, Zn102 1.93, Zn99 1.94"}, "gap_eV": {"r²SCAN+rVV10": 1.29, "HSE06-D3(BJ)": 2.58}, "dipole_e_Å": 0.09, "positions_Å": "O107 -3.80 9.80 14.37; O110 -5.43 7.28 14.33; O122 -2.07 6.98 15.39; H128 -2.56 7.30 16.15; H129 -4.73 7.89 14.66"}, {"state": "ZnCl₂(DME)", "formula": "ZnC₄H₁₀O₂Cl₂", "other_starts_relaxed_by_dft_lie_higher_by_eV": [0.06], "bonded_neighbours_Å": {"Zn1": "Cl3 2.13, Cl2 2.13, O4 2.17, O8 2.17"}, "bader_charges_e": {"Zn1": 1.2, "Cl2": -0.65, "Cl3": -0.65, "O4": -1.13, "O8": -1.12}, "homo_lumo_gap_eV": {"r²SCAN+rVV10": 6.11, "HSE06-D3(BJ)": 6.65}, "positions_Å": "Zn1 9.21 8.00 8.84; Cl2 10.96 8.80 7.92; Cl3 8.46 6.42 10.07; O4 7.62 8.21 7.38; C5 7.01 7.00 6.92; C6 6.66 9.14 7.88; C7 7.43 10.31 8.44; O8 8.22 9.81 9.51; C9 9.07 10.82 10.08; H10 7.82 6.37 6.54; H11 6.50 6.49 7.74; H12 6.31 7.23 6.11; H13 6.06 8.67 8.67; H14 6.00 9.47 7.07; H15 8.08 10.74 7.67; H16 6.74 11.08 8.81; H17 9.78 11.19 9.34; H18 9.61 10.34 10.90; H19 8.45 11.63 10.47"}, {"state": "HCl", "formula": "HCl", "bonded_neighbours_Å": {"H1": "Cl2 1.28"}, "bader_charges_e": {"H1": 0.29, "Cl2": -0.29}}, {"state": "H₂O", "formula": "H₂O", "bonded_neighbours_Å": {"H1": "O2 0.96"}, "bader_charges_e": {"H1": 0.57, "O2": -1.14}}]}, "run_times": ["r²SCAN+rVV10 relaxation in our DFT code, with the learned potential PET-MAD choosing the steps, 18 runs (128 to 148 atoms): 30 to 242 s each on 16 vCPUs (AMD EPYC, AMD EPYC 9755, Intel Xeon).", "r²SCAN+rVV10 single point in our DFT code, with a search for lower electronic states, 18 runs (128 to 148 atoms): 63 to 292 s each on 16 vCPUs (AMD EPYC, AMD EPYC 9755, Intel Xeon).", "search for low forms with the learned potential PET-MAD and D3(BJ), 19 runs (129 to 156 atoms): 736 to 4,051 s each on 16 vCPUs (AMD EPYC, Intel Xeon).", "search for low forms with the learned potential PET-MAD and D3(BJ), 3 runs (128 to 129 atoms): 1,437 to 2,413 s each on 32 vCPUs (AMD EPYC).", "rev-vdW-DF2 single point in our DFT code, with a search for lower electronic states, 5 runs (128 to 148 atoms): 40 to 138 s each on 16 vCPUs (AMD EPYC, AMD EPYC 9755).", "RPBE single point in our DFT code, with a search for lower electronic states, 5 runs (128 to 148 atoms): 31 to 79 s each on 16 vCPUs (AMD EPYC, Intel Xeon 6975P-C).", "HSE06-D3(BJ) single point in our DFT code, with a search for lower electronic states, 3 runs (128 to 132 atoms): 13 to 17 s each on one H200.", "ωB97M-V single point in our DFT code, with a search for lower electronic states, 2 runs (128 to 148 atoms): 30 to 34 s each on one H100.", "ωB97M-V single point in our DFT code, with a search for lower electronic states, 3 runs (129 to 132 atoms): 30 to 36 s each on one H200.", "HSE06-D3(BJ) single point in our DFT code, with a search for lower electronic states, 2 runs (129 to 148 atoms): 26 s each on one H100.", "search for a molecule's low forms with the learned potential OrbMol-v2, 4 runs (2 to 19 atoms): 8 to 55 s each on 8 vCPUs (AMD EPYC, Intel Xeon).", "r²SCAN+rVV10 relaxation of a molecule in our DFT code, with the learned potential OrbMol-v2 choosing the steps, 5 runs (2 to 19 atoms): 13 to 47 s each on 16 vCPUs (AMD EPYC, Intel Xeon).", "r²SCAN+rVV10 single point of a molecule in our DFT code, with a search for lower electronic states, 3 runs (2 to 16 atoms): 32 to 47 s each on 8 vCPUs (AMD EPYC).", "rev-vdW-DF2 single point of a molecule in our DFT code, with a search for lower electronic states, 3 runs (2 to 16 atoms): 18 to 30 s each on 8 vCPUs (AMD EPYC).", "RPBE single point of a molecule in our DFT code, with a search for lower electronic states, 3 runs (2 to 16 atoms): 9 to 15 s each on 8 vCPUs (AMD EPYC).", "HSE06-D3(BJ) single point of a molecule in our DFT code, with a search for lower electronic states (16 atoms): 13 s on one H200.", "ωB97M-V single point of a molecule in our DFT code, with a search for lower electronic states (16 atoms): 20 s on one H200.", "r²SCAN+rVV10 single point of a molecule in our DFT code, with a search for lower electronic states, 2 runs (19 atoms): 61 to 99 s each on 16 vCPUs (Intel Xeon).", "rev-vdW-DF2 single point of a molecule in our DFT code, with a search for lower electronic states (19 atoms): 29 s on 16 vCPUs (AMD EPYC).", "RPBE single point of a molecule in our DFT code, with a search for lower electronic states (19 atoms): 26 s on 16 vCPUs (AMD EPYC).", "HSE06-D3(BJ) single point of a molecule in our DFT code, with a search for lower electronic states (19 atoms): 40 s on 16 vCPUs (AMD EPYC 9R45).", "ωB97M-V single point of a molecule in our DFT code, with a search for lower electronic states (19 atoms): 166 s on 16 vCPUs (Intel Xeon).", "HSE06-D3(BJ) single point of a molecule in our DFT code, with a search for lower electronic states, 2 runs (2 to 3 atoms): 17 to 20 s each on 8 vCPUs (AMD EPYC).", "ωB97M-V single point of a molecule in our DFT code, with a search for lower electronic states, 2 runs (2 to 3 atoms): 60 to 66 s each on 8 vCPUs (AMD EPYC).", "r²SCAN+rVV10 single point of the bulk crystal in our DFT code, with a search for lower electronic states (4 atoms): 4 s on 16 vCPUs (AMD EPYC).", "rev-vdW-DF2 single point of the bulk crystal in our DFT code, with a search for lower electronic states (4 atoms): 4 s on 16 vCPUs (AMD EPYC).", "RPBE single point of the bulk crystal in our DFT code, with a search for lower electronic states (4 atoms): 4 s on 16 vCPUs (AMD EPYC).", "HSE06-D3(BJ) single point of the bulk crystal in our DFT code, with a search for lower electronic states (4 atoms): 14 s on one H200.", "ωB97M-V single point of the bulk crystal in our DFT code, with a search for lower electronic states (4 atoms): 14 s on one H100."]}